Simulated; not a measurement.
{"material": "amorphous Si₀.₇Lu₀.₃O₁.₈₅ on 4H-SiC", "family": "amorphous insulators on GaN and silicon carbide", "design": {"channel": "4H-SiC", "host": "Si", "guest": "Lu", "share": 0.3, "nitrogen": 0}, "what": "one periodic stack of amorphous Si₀.₇Lu₀.₃O₁.₈₅ and 4H-SiC(0001), with two interfaces", "formula": "Lu10C120H24O75Si144", "method": "Quenched from the melt with the learned potential PET-MAD, and partly relaxed in r²SCAN with the channel's inner planes held. The barriers use this stack's line-up, HSE06 edges for the channel, and dielectric-dependent PBE0 edges for the vibrating glass. The channel is two mirrored halves, whose backs are capped with hydrogen and face each other across a gap.", "check_against_measurements": {"summary": "Barriers for holes were compared with 18 photoemission values from three groups, mostly of simple oxides on GaN. A change of insulator within one group's values was 0.63 eV off, against 1.03 eV for predicting no change, but among the metal oxides alone it was hardly better than predicting no change. Barriers for electrons failed the same check (1.6 eV off, no better than no change), and oxynitrides, the interface's own dipole and the other properties are unchecked.", "properties": {"barrier for holes": {"bar": "missed, with an error in a change of 0.63 eV, where 0.5 was allowed and predicting no change gives 1.03", "least_change_taken_as_resolved": "0.65 eV"}}, "failed": {"barrier for electrons": "an error in a change of 1.63 eV, against a bar of 0.50 and 1.60 for predicting no change"}}, "known_limit": "Against 12 measured cases on GaN and SiC, ten of this method's conduction edges were within about 0.8 eV, as often high as low. MgO's was about 3 eV too low, and that of an oxide of Al and Ti 1.5 eV too high. So a change in the barrier for electrons between insulators was no better than predicting none.", "caveats": ["By our own rule, a cell is partly crystallised if its cations' strongest Bragg peak is over half a perfect crystal's. Glassy ones have 0.15 to 0.4 of it, and some lie between.", "The hybrid's gaps of these glasses can miss those of real films by about 2 eV either way. Silica's is 9.9 eV against a measured 8.9 (Afanas'ev and Stesmans, 2000), and MgO's barriers on GaN are 2.3 eV for holes and 0.1 for electrons, against a measured 1.2 and 2.8 (Supardan and colleagues, 2019)."], "against_photoemission": "This very pair wasn't compared. In the check's SiO₂ on 4H-SiC, the insulator's conduction edge over the channel's valence edge is 0.13 eV above one group's measured value, and the barrier for holes is 0.88 eV above one group's measured value. This design may miss by another amount.", "quench_ps": 13.8, "partly_crystallised": false, "strongest_bragg_peak_of_the_cations": 0.254, "barriers_ev": {"electrons": 1.563, "holes": 3.235}, "r2scan_gap_at_one_k_point_ev": 3.068, "largest_force_left_ev_angstrom": 0.109, "structure_from_learned_potential": {"lattice_angstrom": [[9.228, 5.328, 0.0], [-9.228, 5.328, 0.0], [0.0, 0.0, 43.803]], "sites_fractional": [["Si", 0.9966, 0.4987, 0.6262], ["Si", 0.1678, 0.8267, 0.6285], ["Si", 0.0038, 0.001, 0.6243], ["Si", 0.1688, 0.3324, 0.6249], ["Si", 0.3371, 0.664, 0.6286], ["Si", 0.332, 0.1654, 0.6243], ["Si", 0.4997, 0.4983, 0.6253], ["Si", 0.6693, 0.8371, 0.6272], ["Si", 0.4986, 0.0041, 0.6258], ["Si", 0.667, 0.3338, 0.6233], ["Si", 0.8321, 0.6633, 0.6257], ["Si", 0.8316, 0.1641, 0.6258], ["C", 0.168, 0.6629, 0.613], ["C", 0.3295, 0.9963, 0.6118], ["C", 0.1673, 0.1667, 0.6094], ["C", 0.3332, 0.4992, 0.6111], ["C", 0.5016, 0.8356, 0.6131], ["C", 0.4991, 0.331, 0.6106], ["C", 0.6683, 0.67, 0.6122], ["C", 0.8344, 0.9992, 0.6116], ["C", 0.6672, 0.1662, 0.6109], ["C", 0.8339, 0.5005, 0.6096], ["C", 0.0016, 0.8308, 0.613], ["C", 0.9991, 0.3322, 0.6127], ["Si", 0.1672, 0.6661, 0.5691], ["Si", 0.332, 0.9986, 0.5684], ["Si", 0.167, 0.1669, 0.5673], ["Si", 0.3331, 0.5001, 0.5684], ["Si", 0.5003, 0.8335, 0.569], ["Si", 0.4994, 0.3328, 0.5678], ["Si", 0.6671, 0.6678, 0.5686], ["Si", 0.8331, 0.9995, 0.5682], ["Si", 0.6668, 0.1664, 0.5679], ["Si", 0.8338, 0.5005, 0.5675], ["Si", 0.0006, 0.8326, 0.5688], ["Si", 0.9998, 0.3334, 0.5686], ["C", 0.1667, 0.5, 0.5539], ["C", 0.3333, 0.8333, 0.5539], ["C", 0.1667, 1.0, 0.5539], ["C", 0.3333, 0.3333, 0.5539], ["C", 0.5, 0.6667, 0.5539], ["C", 0.5, 0.1667, 0.5539], ["C", 0.6667, 0.5, 0.5539], ["C", 0.8333, 0.8333, 0.5539], ["C", 0.6667, 1.0, 0.5539], ["C", 0.8333, 0.3333, 0.5539], ["C", 0.0, 0.6667, 0.5539], ["C", 0.0, 0.1667, 0.5539], ["Si", 0.1667, 0.5, 0.5107], ["Si", 0.3333, 0.8333, 0.5107], ["Si", 0.1667, 1.0, 0.5107], ["Si", 0.3333, 0.3333, 0.5107], ["Si", 0.5, 0.6667, 0.5107], ["Si", 0.5, 0.1667, 0.5107], ["Si", 0.6667, 0.5, 0.5107], ["Si", 0.8333, 0.8333, 0.5107], ["Si", 0.6667, 1.0, 0.5107], ["Si", 0.8333, 0.3333, 0.5107], ["Si", 0.0, 0.6667, 0.5107], ["Si", 0.0, 0.1667, 0.5107], ["C", 0.1667, 0.6667, 0.4963], ["C", 0.3333, 0.0, 0.4963], ["C", 0.1667, 0.1667, 0.4963], ["C", 0.3333, 0.5, 0.4963], ["C", 0.5, 0.8333, 0.4963], ["C", 0.5, 0.3333, 0.4963], ["C", 0.6667, 0.6667, 0.4963], ["C", 0.8333, 0.0, 0.4963], ["C", 0.6667, 0.1667, 0.4963], ["C", 0.8333, 0.5, 0.4963], ["C", 0.0, 0.8333, 0.4963], ["C", 0.0, 0.3333, 0.4963], ["Si", 0.1667, 0.6667, 0.4532], ["Si", 0.3333, 0.0, 0.4532], ["Si", 0.1667, 0.1667, 0.4532], ["Si", 0.3333, 0.5, 0.4532], ["Si", 0.5, 0.8333, 0.4532], ["Si", 0.5, 0.3333, 0.4532], ["Si", 0.6667, 0.6667, 0.4532], ["Si", 0.8333, 0.0, 0.4532], ["Si", 0.6667, 0.1667, 0.4532], ["Si", 0.8333, 0.5, 0.4532], ["Si", 0.0, 0.8333, 0.4532], ["Si", 0.0, 0.3333, 0.4532], ["C", 1.0, 0.5, 0.4389], ["C", 0.1667, 0.8333, 0.4389], ["C", 0.0, 0.0, 0.4389], ["C", 0.1667, 0.3333, 0.4389], ["C", 0.3333, 0.6667, 0.4389], ["C", 0.3333, 0.1667, 0.4389], ["C", 0.5, 0.5, 0.4389], ["C", 0.6667, 0.8333, 0.4389], ["C", 0.5, 1.0, 0.4389], ["C", 0.6667, 0.3333, 0.4389], ["C", 0.8333, 0.6667, 0.4389], ["C", 0.8333, 0.1667, 0.4389], ["Si", 1.0, 0.5, 0.3957], ["Si", 0.1667, 0.8333, 0.3957], ["Si", 0.0, 0.0, 0.3957], ["Si", 0.1667, 0.3333, 0.3957], ["Si", 0.3333, 0.6667, 0.3957], ["Si", 0.3333, 0.1667, 0.3957], ["Si", 0.5, 0.5, 0.3957], ["Si", 0.6667, 0.8333, 0.3957], ["Si", 0.5, 1.0, 0.3957], ["Si", 0.6667, 0.3333, 0.3957], ["Si", 0.8333, 0.6667, 0.3957], ["Si", 0.8333, 0.1667, 0.3957], ["C", 0.1667, 0.6667, 0.3813], ["C", 0.3333, 0.0, 0.3813], ["C", 0.1667, 0.1667, 0.3813], ["C", 0.3333, 0.5, 0.3813], ["C", 0.5, 0.8333, 0.3813], ["C", 0.5, 0.3333, 0.3813], ["C", 0.6667, 0.6667, 0.3813], ["C", 0.8333, 0.0, 0.3813], ["C", 0.6667, 0.1667, 0.3813], ["C", 0.8333, 0.5, 0.3813], ["C", 0.0, 0.8333, 0.3813], ["C", 0.0, 0.3333, 0.3813], ["H", 0.1667, 0.6667, 0.3569], ["H", 0.3333, 0.0, 0.3569], ["H", 0.1667, 0.1667, 0.3569], ["H", 0.3333, 0.5, 0.3569], ["H", 0.5, 0.8333, 0.3569], ["H", 0.5, 0.3333, 0.3569], ["H", 0.6667, 0.6667, 0.3569], ["H", 0.8333, 0.0, 0.3569], ["H", 0.6667, 0.1667, 0.3569], ["H", 0.8333, 0.5, 0.3569], ["H", 0.0, 0.8333, 0.3569], ["H", 0.0, 0.3333, 0.3569], ["Si", 0.9956, 0.5079, 0.9985], ["Si", 0.1672, 0.8355, 0.0005], ["Si", 0.9988, 0.0045, 0.9995], ["Si", 0.1639, 0.3394, 0.9993], ["Si", 0.3307, 0.6771, 0.9988], ["Si", 0.3265, 0.1667, 0.0001], ["Si", 0.4946, 0.5051, 0.0005], ["Si", 0.6658, 0.8402, 0.0034], ["Si", 0.5023, 0.0105, 0.0004], ["Si", 0.667, 0.3354, 0.0001], ["Si", 0.823, 0.6718, 0.9982], ["Si", 0.8347, 0.1692, 0.0003], ["C", 0.1631, 0.668, 0.0146], ["C", 0.3328, 0.0038, 0.0147], ["C", 0.1642, 0.1715, 0.0143], ["C", 0.3307, 0.5074, 0.0136], ["C", 0.4982, 0.8408, 0.0142], ["C", 0.4973, 0.3363, 0.0127], ["C", 0.6616, 0.6697, 0.0156], ["C", 0.8336, 0.0033, 0.0157], ["C", 0.6679, 0.1715, 0.0151], ["C", 0.829, 0.5064, 0.0129], ["C", 0.9967, 0.8341, 0.0126], ["C", 0.9978, 0.3407, 0.0134], ["Si", 0.1658, 0.6661, 0.0574], ["Si", 0.3333, 0.0007, 0.0576], ["Si", 0.1661, 0.1675, 0.0573], ["Si", 0.3327, 0.5016, 0.0571], ["Si", 0.4993, 0.8347, 0.0576], ["Si", 0.4995, 0.3338, 0.057], ["Si", 0.6662, 0.6669, 0.0581], ["Si", 0.8338, 0.0008, 0.058], ["Si", 0.6669, 0.1673, 0.0578], ["Si", 0.8329, 0.5015, 0.0569], ["Si", 0.999, 0.833, 0.0567], ["Si", 0.9997, 0.3351, 0.0569], ["C", 0.1667, 0.5, 0.0717], ["C", 0.3333, 0.8333, 0.0717], ["C", 0.1667, 1.0, 0.0717], ["C", 0.3333, 0.3333, 0.0717], ["C", 0.5, 0.6667, 0.0717], ["C", 0.5, 0.1667, 0.0717], ["C", 0.6667, 0.5, 0.0717], ["C", 0.8333, 0.8333, 0.0717], ["C", 0.6667, 1.0, 0.0717], ["C", 0.8333, 0.3333, 0.0717], ["C", 0.0, 0.6667, 0.0717], ["C", 0.0, 0.1667, 0.0717], ["Si", 0.1667, 0.5, 0.115], ["Si", 0.3333, 0.8333, 0.115], ["Si", 0.1667, 1.0, 0.115], ["Si", 0.3333, 0.3333, 0.115], ["Si", 0.5, 0.6667, 0.115], ["Si", 0.5, 0.1667, 0.115], ["Si", 0.6667, 0.5, 0.115], ["Si", 0.8333, 0.8333, 0.115], ["Si", 0.6667, 1.0, 0.115], ["Si", 0.8333, 0.3333, 0.115], ["Si", 0.0, 0.6667, 0.115], ["Si", 0.0, 0.1667, 0.115], ["C", 0.1667, 0.6667, 0.1294], ["C", 0.3333, 0.0, 0.1294], ["C", 0.1667, 0.1667, 0.1294], ["C", 0.3333, 0.5, 0.1294], ["C", 0.5, 0.8333, 0.1294], ["C", 0.5, 0.3333, 0.1294], ["C", 0.6667, 0.6667, 0.1294], ["C", 0.8333, 0.0, 0.1294], ["C", 0.6667, 0.1667, 0.1294], ["C", 0.8333, 0.5, 0.1294], ["C", 0.0, 0.8333, 0.1294], ["C", 0.0, 0.3333, 0.1294], ["Si", 0.1667, 0.6667, 0.1725], ["Si", 0.3333, 0.0, 0.1725], ["Si", 0.1667, 0.1667, 0.1725], ["Si", 0.3333, 0.5, 0.1725], ["Si", 0.5, 0.8333, 0.1725], ["Si", 0.5, 0.3333, 0.1725], ["Si", 0.6667, 0.6667, 0.1725], ["Si", 0.8333, 0.0, 0.1725], ["Si", 0.6667, 0.1667, 0.1725], ["Si", 0.8333, 0.5, 0.1725], ["Si", 0.0, 0.8333, 0.1725], ["Si", 0.0, 0.3333, 0.1725], ["C", 1.0, 0.5, 0.1867], ["C", 0.1667, 0.8333, 0.1867], ["C", 0.0, 0.0, 0.1867], ["C", 0.1667, 0.3333, 0.1867], ["C", 0.3333, 0.6667, 0.1867], ["C", 0.3333, 0.1667, 0.1867], ["C", 0.5, 0.5, 0.1867], ["C", 0.6667, 0.8333, 0.1867], ["C", 0.5, 1.0, 0.1867], ["C", 0.6667, 0.3333, 0.1867], ["C", 0.8333, 0.6667, 0.1867], ["C", 0.8333, 0.1667, 0.1867], ["Si", 1.0, 0.5, 0.2299], ["Si", 0.1667, 0.8333, 0.2299], ["Si", 0.0, 0.0, 0.2299], ["Si", 0.1667, 0.3333, 0.2299], ["Si", 0.3333, 0.6667, 0.2299], ["Si", 0.3333, 0.1667, 0.2299], ["Si", 0.5, 0.5, 0.2299], ["Si", 0.6667, 0.8333, 0.2299], ["Si", 0.5, 1.0, 0.2299], ["Si", 0.6667, 0.3333, 0.2299], ["Si", 0.8333, 0.6667, 0.2299], ["Si", 0.8333, 0.1667, 0.2299], ["C", 0.1667, 0.6667, 0.2443], ["C", 0.3333, 0.0, 0.2443], ["C", 0.1667, 0.1667, 0.2443], ["C", 0.3333, 0.5, 0.2443], ["C", 0.5, 0.8333, 0.2443], ["C", 0.5, 0.3333, 0.2443], ["C", 0.6667, 0.6667, 0.2443], ["C", 0.8333, 0.0, 0.2443], ["C", 0.6667, 0.1667, 0.2443], ["C", 0.8333, 0.5, 0.2443], ["C", 0.0, 0.8333, 0.2443], ["C", 0.0, 0.3333, 0.2443], ["H", 0.1667, 0.6667, 0.2688], ["H", 0.3333, 0.0, 0.2688], ["H", 0.1667, 0.1667, 0.2688], ["H", 0.3333, 0.5, 0.2688], ["H", 0.5, 0.8333, 0.2688], ["H", 0.5, 0.3333, 0.2688], ["H", 0.6667, 0.6667, 0.2688], ["H", 0.8333, 0.0, 0.2688], ["H", 0.6667, 0.1667, 0.2688], ["H", 0.8333, 0.5, 0.2688], ["H", 0.0, 0.8333, 0.2688], ["H", 0.0, 0.3333, 0.2688], ["Si", 0.1861, 0.7876, 0.7028], ["O", 0.6083, 0.7208, 0.9143], ["O", 0.5105, 0.0323, 0.9621], ["O", 0.0428, 0.2188, 0.7576], ["O", 0.3243, 0.1154, 0.8623], ["O", 0.3151, 0.1538, 0.9631], ["O", 0.0582, 0.8193, 0.7156], ["Si", 0.4606, 0.7121, 0.8961], ["Si", 0.8192, 0.4888, 0.676], ["Si", 0.1939, 0.7915, 0.7932], ["Si", 0.8498, 0.2478, 0.8965], ["O", 0.42, 0.8338, 0.9113], ["O", 0.4396, 0.2276, 0.8107], ["O", 0.6647, 0.8305, 0.9651], ["O", 0.7784, 0.4587, 0.712], ["O", 0.3208, 0.4593, 0.7937], ["O", 0.0243, 0.022, 0.6615], ["O", 0.5003, 0.5296, 0.9625], ["O", 0.7371, 0.298, 0.8083], ["Si", 0.9729, 0.8028, 0.7469], ["O", 0.1678, 0.3499, 0.9628], ["O", 0.0494, 0.5039, 0.7909], ["O", 0.5047, 0.5005, 0.6613], ["O", 0.5298, 0.2021, 0.7114], ["Lu", 0.9548, 0.0756, 0.7964], ["O", 0.1692, 0.3093, 0.6623], ["O", 0.9113, 0.8959, 0.8994], ["Lu", 0.8428, 0.0006, 0.9344], ["O", 0.6225, 0.006, 0.7083], ["O", 0.1856, 0.8326, 0.9639], ["O", 0.4921, 0.2086, 0.919], ["O", 0.7401, 0.0489, 0.7977], ["O", 0.1693, 0.4716, 0.8413], ["O", 0.8287, 0.6384, 0.6631], ["O", 0.0487, 0.7404, 0.7722], ["O", 0.3752, 0.3814, 0.8481], ["O", 0.1172, 0.2113, 0.8285], ["O", 0.343, 0.9246, 0.7126], ["Si", 0.7093, 0.1724, 0.7819], ["Lu", 0.2413, 0.5608, 0.7564], ["O", 0.8339, 0.1542, 0.964], ["O", 0.7765, 0.5904, 0.8045], ["Si", 0.0205, 0.1024, 0.7324], ["O", 0.3228, 0.7598, 0.7832], ["Lu", 0.3022, 0.891, 0.8712], ["O", 0.9541, 0.1763, 0.8984], ["O", 0.7047, 0.1566, 0.9169], ["O", 0.9932, 0.0032, 0.9629], ["O", 0.785, 0.681, 0.8603], ["Si", 0.0727, 0.5377, 0.827], ["Si", 0.2861, 0.8056, 0.9381], ["O", 0.4563, 0.6435, 0.7425], ["Si", 0.4231, 0.0718, 0.8036], ["Si", 0.3183, 0.1225, 0.9272], ["O", 0.7812, 0.6722, 0.9605], ["Si", 0.7584, 0.35, 0.8434], ["O", 0.4964, 0.0301, 0.6621], ["O", 0.5267, 0.4644, 0.7186], ["O", 0.8953, 0.6258, 0.9091], ["O", 0.254, 0.9643, 0.795], ["Si", 0.6011, 0.3669, 0.7235], ["O", 0.5322, 0.0784, 0.7771], ["O", 0.2817, 0.9574, 0.9178], ["Lu", 0.1759, 0.3579, 0.9175], ["O", 0.985, 0.5282, 0.961], ["Si", 0.7854, 0.7235, 0.8241], ["O", 0.8185, 0.1448, 0.6633], ["O", 0.3117, 0.1626, 0.6618], ["O", 0.1614, 0.7195, 0.8286], ["O", 0.1673, 0.6448, 0.7199], ["O", 0.6757, 0.3208, 0.9627], ["O", 0.3343, 0.709, 0.962], ["O", 0.0773, 0.8431, 0.8704], ["Lu", 0.8471, 0.4897, 0.769], ["O", 0.6445, 0.729, 0.8092], ["O", 0.8735, 0.0298, 0.712], ["O", 0.2187, 0.1781, 0.9097], ["O", 0.6816, 0.3488, 0.6603], ["O", 0.1722, 0.8083, 0.6656], ["Si", 0.5995, 0.1796, 0.9407], ["O", 0.4834, 0.7722, 0.8611], ["Si", 0.6348, 0.6761, 0.9487], ["Si", 0.1702, 0.1649, 0.6747], ["O", 0.1577, 0.68, 0.9153], ["O", 0.3562, 0.6633, 0.665], ["O", 0.9667, 0.4925, 0.6637], ["O", 0.9216, 0.4932, 0.845], ["O", 0.3358, 0.5495, 0.901], ["Si", 0.7519, 0.0127, 0.6877], ["O", 0.6174, 0.3808, 0.7606], ["O", 0.7856, 0.236, 0.8629], ["O", 0.4547, 0.9916, 0.8322], ["O", 0.1622, 0.1582, 0.7113], ["O", 0.8051, 0.2721, 0.7552], ["Si", 0.4964, 0.0456, 0.699], ["O", 0.9993, 0.966, 0.7556], ["O", 0.9211, 0.8943, 0.823], ["O", 0.6815, 0.8562, 0.667], ["Lu", 0.09, 0.054, 0.8686], ["Si", 0.9139, 0.7547, 0.8856], ["Si", 0.4404, 0.271, 0.8466], ["O", 0.8054, 0.6851, 0.7481], ["Lu", 0.5771, 0.5627, 0.7683], ["O", 0.9608, 0.4117, 0.9085], ["Si", 0.9928, 0.5653, 0.9249], ["Lu", 0.5294, 0.8433, 0.8145], ["O", 0.6131, 0.3474, 0.8563], ["Si", 0.2496, 0.3846, 0.8259], ["Lu", 0.4998, 0.6347, 0.6943]]}, "structure_after_r2scan": {"lattice_angstrom": [[9.228, 5.328, 0.0], [-9.228, 5.328, 0.0], [0.0, 0.0, 43.803]], "sites_fractional": [["Si", 0.9979, 0.4968, 0.626], ["Si", 0.1693, 0.8249, 0.6283], ["Si", 0.0044, 0.9989, 0.6242], ["Si", 0.1694, 0.3306, 0.625], ["Si", 0.3389, 0.6628, 0.6284], ["Si", 0.3333, 0.1638, 0.6241], ["Si", 0.5, 0.4958, 0.6252], ["Si", 0.6704, 0.8349, 0.6266], ["Si", 0.4997, 0.0019, 0.6255], ["Si", 0.6674, 0.3317, 0.6233], ["Si", 0.8328, 0.6612, 0.6259], ["Si", 0.8325, 0.1619, 0.6258], ["C", 0.1691, 0.6613, 0.613], ["C", 0.3308, 0.9949, 0.6118], ["C", 0.168, 0.1652, 0.6094], ["C", 0.3338, 0.4975, 0.6112], ["C", 0.5028, 0.8343, 0.6129], ["C", 0.5001, 0.3295, 0.6105], ["C", 0.6688, 0.6676, 0.6123], ["C", 0.8355, 0.9977, 0.6115], ["C", 0.6682, 0.1647, 0.611], ["C", 0.8346, 0.4988, 0.6097], ["C", 0.0023, 0.829, 0.6131], ["C", 0.9999, 0.3304, 0.6128], ["Si", 0.1673, 0.6655, 0.5691], ["Si", 0.3322, 0.9984, 0.5684], ["Si", 0.1671, 0.1667, 0.5674], ["Si", 0.333, 0.4996, 0.5684], ["Si", 0.5004, 0.8332, 0.569], ["Si", 0.4996, 0.3325, 0.5678], ["Si", 0.6672, 0.6674, 0.5686], ["Si", 0.8332, 0.9993, 0.5682], ["Si", 0.667, 0.1661, 0.568], ["Si", 0.8339, 0.5002, 0.5676], ["Si", 0.0007, 0.8321, 0.5688], ["Si", 0.9999, 0.333, 0.5686], ["C", 0.1667, 0.5, 0.5539], ["C", 0.3333, 0.8333, 0.5539], ["C", 0.1667, 1.0, 0.5539], ["C", 0.3333, 0.3333, 0.5539], ["C", 0.5, 0.6667, 0.5539], ["C", 0.5, 0.1667, 0.5539], ["C", 0.6667, 0.5, 0.5539], ["C", 0.8333, 0.8333, 0.5539], ["C", 0.6667, 1.0, 0.5539], ["C", 0.8333, 0.3333, 0.5539], ["C", 0.0, 0.6667, 0.5539], ["C", 0.0, 0.1667, 0.5539], ["Si", 0.1667, 0.5, 0.5107], ["Si", 0.3333, 0.8333, 0.5107], ["Si", 0.1667, 1.0, 0.5107], ["Si", 0.3333, 0.3333, 0.5107], ["Si", 0.5, 0.6667, 0.5107], ["Si", 0.5, 0.1667, 0.5107], ["Si", 0.6667, 0.5, 0.5107], ["Si", 0.8333, 0.8333, 0.5107], ["Si", 0.6667, 1.0, 0.5107], ["Si", 0.8333, 0.3333, 0.5107], ["Si", 0.0, 0.6667, 0.5107], ["Si", 0.0, 0.1667, 0.5107], ["C", 0.1667, 0.6667, 0.4963], ["C", 0.3333, 0.0, 0.4963], ["C", 0.1667, 0.1667, 0.4963], ["C", 0.3333, 0.5, 0.4963], ["C", 0.5, 0.8333, 0.4963], ["C", 0.5, 0.3333, 0.4963], ["C", 0.6667, 0.6667, 0.4963], ["C", 0.8333, 0.0, 0.4963], ["C", 0.6667, 0.1667, 0.4963], ["C", 0.8333, 0.5, 0.4963], ["C", 0.0, 0.8333, 0.4963], ["C", 0.0, 0.3333, 0.4963], ["Si", 0.1667, 0.6667, 0.4532], ["Si", 0.3333, 0.0, 0.4532], ["Si", 0.1667, 0.1667, 0.4532], ["Si", 0.3333, 0.5, 0.4532], ["Si", 0.5, 0.8333, 0.4532], ["Si", 0.5, 0.3333, 0.4532], ["Si", 0.6667, 0.6667, 0.4532], ["Si", 0.8333, 0.0, 0.4532], ["Si", 0.6667, 0.1667, 0.4532], ["Si", 0.8333, 0.5, 0.4532], ["Si", 0.0, 0.8333, 0.4532], ["Si", 0.0, 0.3333, 0.4532], ["C", 1.0, 0.5, 0.4389], ["C", 0.1667, 0.8333, 0.4389], ["C", 0.0, 0.0, 0.4389], ["C", 0.1667, 0.3333, 0.4389], ["C", 0.3333, 0.6667, 0.4389], ["C", 0.3333, 0.1667, 0.4389], ["C", 0.5, 0.5, 0.4389], ["C", 0.6667, 0.8333, 0.4389], ["C", 0.5, 1.0, 0.4389], ["C", 0.6667, 0.3333, 0.4389], ["C", 0.8333, 0.6667, 0.4389], ["C", 0.8333, 0.1667, 0.4389], ["Si", 1.0, 0.5, 0.3957], ["Si", 0.1667, 0.8333, 0.3957], ["Si", 0.0, 0.0, 0.3957], ["Si", 0.1667, 0.3333, 0.3957], ["Si", 0.3333, 0.6667, 0.3957], ["Si", 0.3333, 0.1667, 0.3957], ["Si", 0.5, 0.5, 0.3957], ["Si", 0.6667, 0.8333, 0.3957], ["Si", 0.5, 1.0, 0.3957], ["Si", 0.6667, 0.3333, 0.3957], ["Si", 0.8333, 0.6667, 0.3957], ["Si", 0.8333, 0.1667, 0.3957], ["C", 0.1667, 0.6667, 0.3813], ["C", 0.3333, 0.0, 0.3813], ["C", 0.1667, 0.1667, 0.3813], ["C", 0.3333, 0.5, 0.3813], ["C", 0.5, 0.8333, 0.3813], ["C", 0.5, 0.3333, 0.3813], ["C", 0.6667, 0.6667, 0.3813], ["C", 0.8333, 0.0, 0.3813], ["C", 0.6667, 0.1667, 0.3813], ["C", 0.8333, 0.5, 0.3813], ["C", 0.0, 0.8333, 0.3813], ["C", 0.0, 0.3333, 0.3813], ["H", 0.1667, 0.6667, 0.3569], ["H", 0.3333, 0.0, 0.3569], ["H", 0.1667, 0.1667, 0.3569], ["H", 0.3333, 0.5, 0.3569], ["H", 0.5, 0.8333, 0.3569], ["H", 0.5, 0.3333, 0.3569], ["H", 0.6667, 0.6667, 0.3569], ["H", 0.8333, 0.0, 0.3569], ["H", 0.6667, 0.1667, 0.3569], ["H", 0.8333, 0.5, 0.3569], ["H", 0.0, 0.8333, 0.3569], ["H", 0.0, 0.3333, 0.3569], ["Si", 0.9969, 0.505, 0.9987], ["Si", 0.1684, 0.8331, 0.0003], ["Si", 0.0007, 0.0019, 0.9997], ["Si", 0.1651, 0.3373, 0.9992], ["Si", 0.3319, 0.6744, 0.9991], ["Si", 0.3277, 0.1643, 0.0], ["Si", 0.4957, 0.5024, 0.0006], ["Si", 0.6663, 0.8371, 0.0032], ["Si", 0.5033, 0.0084, 0.0005], ["Si", 0.6686, 0.3333, 0.0002], ["Si", 0.825, 0.6694, 0.9986], ["Si", 0.8351, 0.1657, 0.9997], ["C", 0.164, 0.666, 0.0146], ["C", 0.3334, 0.0017, 0.0146], ["C", 0.1657, 0.1699, 0.0142], ["C", 0.3317, 0.5052, 0.0136], ["C", 0.4995, 0.8389, 0.0142], ["C", 0.4985, 0.334, 0.0125], ["C", 0.6627, 0.6675, 0.0156], ["C", 0.8344, 0.0006, 0.0155], ["C", 0.6693, 0.1695, 0.015], ["C", 0.8305, 0.5044, 0.013], ["C", 0.9985, 0.8322, 0.0127], ["C", 0.9983, 0.3379, 0.0132], ["Si", 0.1659, 0.6656, 0.0574], ["Si", 0.3334, 0.0001, 0.0575], ["Si", 0.1662, 0.1671, 0.0572], ["Si", 0.3328, 0.5011, 0.0571], ["Si", 0.4996, 0.8344, 0.0576], ["Si", 0.4996, 0.3332, 0.0569], ["Si", 0.6663, 0.6665, 0.0581], ["Si", 0.8339, 0.0002, 0.0579], ["Si", 0.6673, 0.1668, 0.0576], ["Si", 0.833, 0.501, 0.0569], ["Si", 0.9993, 0.8324, 0.0568], ["Si", 0.9997, 0.3344, 0.0568], ["C", 0.1667, 0.5, 0.0717], ["C", 0.3333, 0.8333, 0.0717], ["C", 0.1667, 1.0, 0.0717], ["C", 0.3333, 0.3333, 0.0717], ["C", 0.5, 0.6667, 0.0717], ["C", 0.5, 0.1667, 0.0717], ["C", 0.6667, 0.5, 0.0717], ["C", 0.8333, 0.8333, 0.0717], ["C", 0.6667, 1.0, 0.0717], ["C", 0.8333, 0.3333, 0.0717], ["C", 0.0, 0.6667, 0.0717], ["C", 0.0, 0.1667, 0.0717], ["Si", 0.1667, 0.5, 0.115], ["Si", 0.3333, 0.8333, 0.115], ["Si", 0.1667, 1.0, 0.115], ["Si", 0.3333, 0.3333, 0.115], ["Si", 0.5, 0.6667, 0.115], ["Si", 0.5, 0.1667, 0.115], ["Si", 0.6667, 0.5, 0.115], ["Si", 0.8333, 0.8333, 0.115], ["Si", 0.6667, 1.0, 0.115], ["Si", 0.8333, 0.3333, 0.115], ["Si", 0.0, 0.6667, 0.115], ["Si", 0.0, 0.1667, 0.115], ["C", 0.1667, 0.6667, 0.1294], ["C", 0.3333, 0.0, 0.1294], ["C", 0.1667, 0.1667, 0.1294], ["C", 0.3333, 0.5, 0.1294], ["C", 0.5, 0.8333, 0.1294], ["C", 0.5, 0.3333, 0.1294], ["C", 0.6667, 0.6667, 0.1294], ["C", 0.8333, 0.0, 0.1294], ["C", 0.6667, 0.1667, 0.1294], ["C", 0.8333, 0.5, 0.1294], ["C", 0.0, 0.8333, 0.1294], ["C", 0.0, 0.3333, 0.1294], ["Si", 0.1667, 0.6667, 0.1725], ["Si", 0.3333, 0.0, 0.1725], ["Si", 0.1667, 0.1667, 0.1725], ["Si", 0.3333, 0.5, 0.1725], ["Si", 0.5, 0.8333, 0.1725], ["Si", 0.5, 0.3333, 0.1725], ["Si", 0.6667, 0.6667, 0.1725], ["Si", 0.8333, 0.0, 0.1725], ["Si", 0.6667, 0.1667, 0.1725], ["Si", 0.8333, 0.5, 0.1725], ["Si", 0.0, 0.8333, 0.1725], ["Si", 0.0, 0.3333, 0.1725], ["C", 1.0, 0.5, 0.1867], ["C", 0.1667, 0.8333, 0.1867], ["C", 0.0, 0.0, 0.1867], ["C", 0.1667, 0.3333, 0.1867], ["C", 0.3333, 0.6667, 0.1867], ["C", 0.3333, 0.1667, 0.1867], ["C", 0.5, 0.5, 0.1867], ["C", 0.6667, 0.8333, 0.1867], ["C", 0.5, 1.0, 0.1867], ["C", 0.6667, 0.3333, 0.1867], ["C", 0.8333, 0.6667, 0.1867], ["C", 0.8333, 0.1667, 0.1867], ["Si", 1.0, 0.5, 0.2299], ["Si", 0.1667, 0.8333, 0.2299], ["Si", 0.0, 0.0, 0.2299], ["Si", 0.1667, 0.3333, 0.2299], ["Si", 0.3333, 0.6667, 0.2299], ["Si", 0.3333, 0.1667, 0.2299], ["Si", 0.5, 0.5, 0.2299], ["Si", 0.6667, 0.8333, 0.2299], ["Si", 0.5, 1.0, 0.2299], ["Si", 0.6667, 0.3333, 0.2299], ["Si", 0.8333, 0.6667, 0.2299], ["Si", 0.8333, 0.1667, 0.2299], ["C", 0.1667, 0.6667, 0.2443], ["C", 0.3333, 0.0, 0.2443], ["C", 0.1667, 0.1667, 0.2443], ["C", 0.3333, 0.5, 0.2443], ["C", 0.5, 0.8333, 0.2443], ["C", 0.5, 0.3333, 0.2443], ["C", 0.6667, 0.6667, 0.2443], ["C", 0.8333, 0.0, 0.2443], ["C", 0.6667, 0.1667, 0.2443], ["C", 0.8333, 0.5, 0.2443], ["C", 0.0, 0.8333, 0.2443], ["C", 0.0, 0.3333, 0.2443], ["H", 0.1667, 0.6667, 0.2688], ["H", 0.3333, 0.0, 0.2688], ["H", 0.1667, 0.1667, 0.2688], ["H", 0.3333, 0.5, 0.2688], ["H", 0.5, 0.8333, 0.2688], ["H", 0.5, 0.3333, 0.2688], ["H", 0.6667, 0.6667, 0.2688], ["H", 0.8333, 0.0, 0.2688], ["H", 0.6667, 0.1667, 0.2688], ["H", 0.8333, 0.5, 0.2688], ["H", 0.0, 0.8333, 0.2688], ["H", 0.0, 0.3333, 0.2688], ["Si", 0.1901, 0.7783, 0.7021], ["O", 0.6134, 0.7143, 0.9141], ["O", 0.5139, 0.0309, 0.9621], ["O", 0.0458, 0.2055, 0.758], ["O", 0.3327, 0.102, 0.862], ["O", 0.3152, 0.1479, 0.9631], ["O", 0.0596, 0.804, 0.7156], ["Si", 0.465, 0.7032, 0.8962], ["Si", 0.8211, 0.485, 0.6759], ["Si", 0.1989, 0.7778, 0.793], ["Si", 0.8547, 0.24, 0.8966], ["O", 0.4235, 0.8234, 0.9113], ["O", 0.4459, 0.214, 0.8103], ["O", 0.6652, 0.8245, 0.9648], ["O", 0.783, 0.4506, 0.712], ["O", 0.3278, 0.445, 0.7934], ["O", 0.0257, 0.0201, 0.6614], ["O", 0.5028, 0.5257, 0.9626], ["O", 0.7433, 0.2803, 0.8079], ["Si", 0.9762, 0.7894, 0.7469], ["O", 0.1701, 0.3466, 0.9626], ["O", 0.0551, 0.4895, 0.7906], ["O", 0.504, 0.4951, 0.6612], ["O", 0.5322, 0.1924, 0.7113], ["Lu", 0.9595, 0.0614, 0.7963], ["O", 0.1703, 0.307, 0.6625], ["O", 0.9181, 0.8869, 0.8988], ["Lu", 0.8473, 0.9905, 0.9344], ["O", 0.6253, 0.9977, 0.7081], ["O", 0.1876, 0.828, 0.9637], ["O", 0.4956, 0.2082, 0.9197], ["O", 0.7426, 0.0311, 0.7965], ["O", 0.1779, 0.4591, 0.8409], ["O", 0.8283, 0.6342, 0.6635], ["O", 0.0531, 0.7269, 0.772], ["O", 0.3833, 0.368, 0.8478], ["O", 0.1243, 0.1979, 0.8285], ["O", 0.3457, 0.9157, 0.7126], ["Si", 0.7136, 0.1565, 0.7809], ["Lu", 0.2429, 0.5462, 0.7554], ["O", 0.8335, 0.1455, 0.9635], ["O", 0.7842, 0.5745, 0.8049], ["Si", 0.0229, 0.091, 0.7322], ["O", 0.3268, 0.7444, 0.7829], ["Lu", 0.3113, 0.8792, 0.8708], ["O", 0.9572, 0.1674, 0.8994], ["O", 0.7069, 0.1582, 0.9163], ["O", 0.9977, 0.9984, 0.963], ["O", 0.791, 0.6686, 0.8603], ["Si", 0.0796, 0.5239, 0.8267], ["Si", 0.2885, 0.799, 0.9382], ["O", 0.4584, 0.6302, 0.7425], ["Si", 0.4291, 0.0583, 0.8027], ["Si", 0.3226, 0.1147, 0.9275], ["O", 0.7843, 0.6686, 0.9608], ["Si", 0.7658, 0.3345, 0.8427], ["O", 0.4983, 0.0239, 0.6621], ["O", 0.5319, 0.4559, 0.7184], ["O", 0.898, 0.6158, 0.9094], ["O", 0.2596, 0.9505, 0.7944], ["Si", 0.6053, 0.3576, 0.7232], ["O", 0.5369, 0.0663, 0.7758], ["O", 0.2914, 0.9515, 0.9178], ["Lu", 0.1797, 0.347, 0.9174], ["O", 0.9873, 0.5223, 0.9611], ["Si", 0.7909, 0.7074, 0.8239], ["O", 0.8207, 0.141, 0.6634], ["O", 0.3135, 0.1607, 0.6616], ["O", 0.1671, 0.7057, 0.8283], ["O", 0.1737, 0.6358, 0.7191], ["O", 0.6806, 0.3193, 0.9628], ["O", 0.3367, 0.7051, 0.9622], ["O", 0.0844, 0.8305, 0.8706], ["Lu", 0.8511, 0.4756, 0.7687], ["O", 0.6473, 0.7107, 0.8097], ["O", 0.8751, 0.0197, 0.712], ["O", 0.2222, 0.1667, 0.9091], ["O", 0.6827, 0.3461, 0.6604], ["O", 0.1761, 0.8051, 0.6654], ["Si", 0.6039, 0.1784, 0.9409], ["O", 0.4856, 0.7629, 0.8611], ["Si", 0.6378, 0.6704, 0.9488], ["Si", 0.1718, 0.1623, 0.6744], ["O", 0.1615, 0.6724, 0.9156], ["O", 0.3617, 0.663, 0.6649], ["O", 0.9684, 0.49, 0.6636], ["O", 0.9285, 0.4781, 0.8447], ["O", 0.3416, 0.5397, 0.9008], ["Si", 0.7565, 0.0079, 0.6874], ["O", 0.6219, 0.3697, 0.7602], ["O", 0.7956, 0.2215, 0.8622], ["O", 0.4611, 0.9777, 0.8311], ["O", 0.1647, 0.1517, 0.711], ["O", 0.8098, 0.2583, 0.7545], ["Si", 0.4986, 0.0363, 0.6988], ["O", 0.004, 0.9538, 0.7549], ["O", 0.9254, 0.8783, 0.8221], ["O", 0.6855, 0.8521, 0.6667], ["Lu", 0.0991, 0.0421, 0.8682], ["Si", 0.9199, 0.7441, 0.8855], ["Si", 0.4484, 0.2572, 0.8461], ["O", 0.8086, 0.6739, 0.7488], ["Lu", 0.5768, 0.5472, 0.768], ["O", 0.9658, 0.4052, 0.9081], ["Si", 0.9969, 0.557, 0.9251], ["Lu", 0.5318, 0.8258, 0.8137], ["O", 0.6208, 0.3317, 0.8559], ["Si", 0.2572, 0.3708, 0.8258], ["Lu", 0.5057, 0.6321, 0.6936]]}, "definitions": "The barrier for holes is the channel's valence edge less the insulator's, and that for electrons is the insulator's conduction edge less the channel's. By our own rule, the glass's valence edge passes over one filled level for every 20 anions, which in oxides usually puts it 0.2 to 0.7 eV under the highest, and with nitrogen can put it further. Its conduction edge passes over up to as many empty levels that are spread over fewer than ten atoms.", "run_times": ["r²SCAN and HSE06 on the channel's crystal (8 atoms): 8 s on 16 vCPUs (Intel Xeon).", "melt, quench and vibrations of the glass with PET-MAD, 6 runs (114 atoms): 1,814 to 2,369 s each on 4 vCPUs (AMD EPYC).", "r²SCAN relaxation of the glass in the DFT code, 6 runs (114 atoms): 344 to 899 s each on 16 vCPUs (Intel Xeon).", "levels of the glass in the DFT code, once with HSE06 and twice with dielectric-dependent PBE0, 6 runs (114 atoms): 477 to 920 s each on 16 vCPUs (Intel Xeon).", "melt and quench of the insulator on the channel with PET-MAD, 10 runs (277 atoms): 853 to 2,072 s each on 16 vCPUs (AMD EPYC, Intel Xeon).", "r²SCAN relaxation of the stack in the DFT code, 10 runs (373 atoms): 200 to 571 s each on 16 vCPUs (Intel Xeon)."]}